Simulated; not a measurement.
{"formula": "La2Ni4AsP3", "space_group": "P-4m2", "property": "orbital make-up of the electronic states", "method": {"name": "r²SCAN, with Löwdin's projections of the states", "program": "our DFT code", "known_error": "In our tests on 61 crystals, our DFT code and VASP agreed within 0.05 eV on a centre and 1 point on a share nine times in ten, but another choice of orbitals often changes a share by 10 to 60% of itself, and typically moves a centre by 0.1 eV, or by 0.3 for an early metal's d and 0.7 for a metal's p."}, "notes": ["Our DFT code projects the states on free atoms' orbitals, made orthogonal by Löwdin's method, and our own script averages over energy, so counts and shares are approximate.", "A shell's centre is the mean energy of the middle 80% of its filled states, over all its element's atoms, and its marks are the means around their 10% and 90% points. Its count includes its share of the bonds, so a formally empty shell has one too.", "Energies are from the Fermi level, and states are counted down to −12 eV, or −17 for La 5d, As 4s, As 4p and P 3p. A shell may have gaps between its marks, so its centre is a mean and needn't be a level. Weight in a distant band can pull a mark far out, and the centre too.", "Densities of states are of both spins, and are converged to about 5%, except beside narrow peaks and in dips. Those at the Fermi level are averaged over about 0.1 eV, so beside a steep edge they take in its tail.", "The rest of the states lies in shells that aren't named, such as most elements' outer s, or in no orbital, as between the atoms. Most metals' empty p shells aren't projected on, so their neighbours' counts and shares take in part of that weight.", "The d shell of La is wide enough to take in part of the neighbours' states, so its weight in the filled states and at the Fermi level can be too high.", "The f shell of La is empty in the free atom, so its count is mixed in from other states, and its weight in the filled states and at the Fermi level depends much on the projection."], "structure": {"cell": {"a": 4.131, "c": 9.255}, "sites": [["La", "2g", 0, 0.5, 0.2457], ["Ni", "1a", 0, 0, 0], ["Ni", "1b", 0.5, 0.5, 0], ["Ni", "2g", 0, 0.5, 0.618], ["As", "1c", 0.5, 0.5, 0.5], ["P", "1d", 0, 0, 0.5], ["P", "2g", 0, 0.5, 0.8746]], "relaxed_in": "r²SCAN", "starting_structure": "a calculated one from the Alexandria database"}, "values": {"filled_shells": {"La 5d": {"electrons_per_atom": 2.4, "centre_eV": null, "lower_mark_eV": null, "upper_mark_eV": -0.5}, "La 4f": {"electrons_per_atom": 0.2, "centre_eV": -2.15, "lower_mark_eV": -5.8, "upper_mark_eV": -0.3}, "Ni 3d": {"electrons_per_atom": 8.9, "centre_eV": -2.21, "lower_mark_eV": -4.2, "upper_mark_eV": -0.8}, "As 4s": {"electrons_per_atom": 1.5, "centre_eV": -11.67, "lower_mark_eV": -13.3, "upper_mark_eV": -5.1}, "As 4p": {"electrons_per_atom": 3.5, "centre_eV": -4.46, "lower_mark_eV": null, "upper_mark_eV": -1.2}, "P 3p": {"electrons_per_atom": 3.7, "centre_eV": -4.18, "lower_mark_eV": -6.3, "upper_mark_eV": -1.2}}, "states_at_the_fermi_level_per_eV_per_atom": 0.38, "mean_states_per_eV_per_atom_in_ranges_from_the_fermi_level": {"−1.5 to 0 eV": 0.74, "−0.3 to 0 eV": 0.52, "0 to 0.3 eV": 0.36, "0 to 1.5 eV": 0.31}, "shares_at_the_fermi_level_percent": {"Ni 3d": 51, "P 3p": 20, "La 5d": 14, "As 4p": 5, "La 4f": 3, "As 4s": 1, "the rest": 6}, "states_at_the_fermi_level_per_eV_per_atom_of_its_element": {"La 5d": 0.27, "La 4f": 0.065, "Ni 3d": 0.49, "As 4s": 0.024, "As 4p": 0.18, "P 3p": 0.25}}, "ground_state": {"method": "r²SCAN", "program": "our DFT code", "energy_above_hull_meV_per_atom": 63, "magnetic_order": "none"}, "notes_on_the_results": {"notes": ["Part of La 5d lies far down, among the s bands, which pull its lower mark down to −10.1 eV, and can pull its centre too, which comes out at −3.46 eV, so neither is given as a value.", "Part of As 4p lies far down, among the s bands, which pull its lower mark down to −8.1 eV, so that isn't given as a value.", "Within 1.5 eV of the Fermi level the density of states, per eV and atom and averaged over about 0.1 eV, is highest (1.46) at the lower end of that range. Within 1.5 eV of the Fermi level it is lowest (0.22) at +1.10 eV."]}, "run_times": {"this_property": ["Our DFT code, r²SCAN single point with density of states (10 atoms, 324 k-points, 1,792-point k-mesh for the density of states): 30 s on 16 vCPUs (AMD EPYC)."]}}